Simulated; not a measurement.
{"formula": "CaIn2S4", "space_group": "Cccm", "property": "point defect", "of": {"defect": "S on In's site"}, "method": {"name": "HSE06 supercell at one k-point, with the atoms held where r²SCAN left them after a search in PBEsol, and corrected for its size", "program": "VASP 6.6.1, with our DFT code for the band gap and the permittivities, and pydefect 0.10.1 for the correction", "known_error": "This sort of defect wasn't checked systematically, but donors' levels deeper than 0.1 eV were 0.3 eV from measured ones on average, and anion vacancies' 0.5 eV; it binds localised holes less deeply than our study in r²SCAN, by up to 2 eV in the widest gaps."}, "notes": ["Charges from +3 to −1 were calculated, in a supercell of 56 atoms whose images lie 12.1 Å apart. There, at one mean-value k-point, away from Γ, VASP relaxed 20 defect structures with PBEsol, and then, with r²SCAN, the best at each charge that the defect held. A relaxation stops, often at its first step in the second functional, once it is predicted to gain under 4 meV more in the first or 8 meV in the second, and that gain is counted. One that runs out of steps may have up to 50 meV left. The size correction (after Kumagai and Oba) uses a static permittivity of 10.2 to 14.9 by axis.", "Only the nearest neighbours are listed, so longer bonds may be left out.", "The remaining notes are on the crystal's structure and ground state.", "The gap in r²SCAN is typically 20 to 30% too narrow, by our tests."], "caution": "Some of these results are doubtful; see the notes after them.", "structure": {"cell": {"a": 6.544, "b": 10.208, "c": 10.259}, "sites": [["Ca", "4a", 0, 0, 0.25], ["In", "8l", 0.0036, 0.2813, 0], ["S", "8k", 0.25, 0.25, 0.1818], ["S", "8l", 0.2117, 0.9292, 0]], "relaxed_in": "r²SCAN", "starting_structure": "a calculated one from the Open Quantum Materials Database"}, "values": {"host_band_gap_eV": 3.11, "stable_charges": null, "transition_levels": [{"charges": "+3/+1", "above_valence_band_eV": null, "below_conduction_band_eV": null}, {"charges": "+1/-1", "above_valence_band_eV": 1.2, "below_conduction_band_eV": 1.9}]}, "ground_state": {"method": "r²SCAN", "program": "our DFT code", "energy_above_hull_meV_per_atom": 41, "magnetic_order": "none"}, "notes_on_the_results": {"notes": ["VASP then ran HSE06 on five of the defect's structures and on the perfect cell, with the atoms held. Those are the states that were stable in r²SCAN or might become so, and the hybrid hasn't tested any other charge. The valence-band top is the perfect cell's highest level, moved by r²SCAN's step from its k-point to the true top, and the gap of 3.1 eV is HSE06's by our DFT code.", "The study in r²SCAN has these doubts. At a charge of +3, but for the move of the valence-band top to HSE06's, holes are bound hardly more deeply than in the perfect crystal, if at all, and may lie on the host. So that charge isn't counted. Whether a charge more positive than +1 is stable isn't known, since that turns on an energy that this method can't give. The hybrid ran only on its structures, so a level beside a charge of +3 isn't settled here either.", "As the Fermi level rises through the gap, the defect's charge seems to go from +3 to +1, then −1. (+3/+1) isn't settled, and came out 0.36 eV above the valence-band top and 2.75 eV below the conduction-band bottom. It takes more than one electron at once, and there the charge +2 lies at most 0.36 eV higher (which is what a free hole adds to the charge of +1), so the size of any negative U isn't known. (+1/−1) lies 1.20 eV above the valence-band top and 1.90 eV below the conduction-band bottom. It takes more than one electron at once (negative U), and there the charge 0 lies 0.22 eV higher.", "Counting from the valence-band top, the study from r²SCAN's energies, in the same gap, has (+3/+1) at 0.28 eV; (+1/0) unsettled at 1.05 eV; (0/−1) at 1.26 eV. That study's energy at a charge of 0 isn't plain r²SCAN's, whose self-interaction tends to spread a carrier. The trapped hole's energy is taken from its orbital, as calculated in the same structure without that carrier. Not all of that study's levels are settled.", "At a charge of +3, it has 3 S at 2.07 to 2.11 Å, where In had 4 S at 2.43 to 2.57 Å (of which 1 S is now 3.37 Å away), and one S atom has moved 0.8 Å away from the defect's site, and two S have formed a bond of 2.12 Å. At a charge of +1, it has 3 S at 2.02 to 2.10 Å, where In had 4 S at 2.43 to 2.57 Å (of which 1 S is now 3.06 Å away). At a charge of −1, it has 2 S at 2.07 to 2.12 Å, where In had 4 S at 2.43 to 2.57 Å (of which 2 S are now 2.98 to 3.46 Å away), and lies 0.5 Å off the site.", "With self-interaction taken out, the study in r²SCAN traps a hole 1.26 eV from the valence-band top, at a charge of 0. Methods can differ by half an eV or more on such a carrier, even on one structure.", "HSE06 often makes so wide a gap too narrow, by a few tenths of an eV or, in the widest, by over 2 eV, so levels may lie further from one edge or both than is given, and one just inside the true gap may be missed."]}, "run_times": {"this_property": ["Our DFT code, r²SCAN single point (14 atoms, 32 k-points): 16 s on 4 vCPUs (Intel Xeon).", "Our DFT code, HSE06 single point with band energies (14 atoms, 32 k-points, bands at 4 k-points): 4.3 min on 16 vCPUs (Intel Xeon).", "Our DFT code, r²SCAN single point with band energies (14 atoms, 75 k-points, bands at 4 k-points): 28 s on 4 vCPUs (Intel Xeon).", "Our DFT code, r²SCAN DFPT Γ-point phonons, permittivity and Born charges with their ground state (14 atoms, 48 k-points, further k-points of its own for the field's response): 32 s on 16 vCPUs (AMD EPYC).", "pydefect, finite-size charge corrections, 33 runs: 1 to 4 s each on 4 vCPUs, summing to 82 s.", "Its runs, timed or not, include those on the perfect crystal, and the semilocal search for the defect's structures."]}}